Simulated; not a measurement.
{"formula": "TiCoIrGe", "space_group": "I-4m2", "property": "Bader charges", "method": {"name": "r²SCAN, with Bader's analysis of the density", "program": "our DFT code", "known_error": "In our tests on over 100 crystals, our DFT code's and VASP's mean charges of an element differed by 0.01 e in the median, and by about 0.3 e at most, in perchlorates, where our DFT code's match a calculation with all the electrons."}, "notes": ["A Bader charge is not an oxidation state: in a salt it's usually smaller, and in an alloy it also counts how the atoms share the space.", "Our own script averages the atoms' charges, and gives any maximum of the density on a bond between two like atoms of a non-metal or metalloid to those atoms.", "Electrons between the atoms, as in an electride, count as an atom's unless the density has a maximum there.", "The values leave out spin–orbit coupling.", "The remaining notes are on the crystal's structure and ground state.", "r²SCAN puts the magnetic metals Cr, Fe and Co too low in energy beside many of their compounds, so one that has been made can seem unstable, most of all where that element is among its competing phases."], "structure": {"cell": {"a": 3.873, "c": 7.09}, "sites": [["Ti", "2a", 0, 0, 0], ["Co", "2c", 0, 0.5, 0.25], ["Ir", "2d", 0, 0.5, 0.75], ["Ge", "2b", 0, 0, 0.5]], "relaxed_in": "r²SCAN", "starting_structure": "a calculated one from the Alexandria database"}, "values": {"mean_charges_e": {"Ti": 1.47, "Co": -0.18, "Ir": -1.32, "Ge": 0.03}, "mean_basin_volumes_Å3": {"Ti": 8.8, "Co": 11.9, "Ir": 19.0, "Ge": 13.5}}, "ground_state": {"method": "r²SCAN", "program": "our DFT code", "energy_above_hull_meV_per_atom": 89, "magnetic_order": "none"}, "run_times": {"this_property": ["Our DFT code, r²SCAN single point with Bader charges (4 atoms, 3,888 k-points): 34 s on 4 vCPUs (AMD EPYC)."]}}